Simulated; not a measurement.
{"formula": "C9H17NO3", "space_group": "P2_1", "property": "electric field gradients and quadrupole couplings", "method": {"name": "r²SCAN+rVV10", "program": "dft", "known_error": "In our tests on 74 crystals, 83 quadrupole couplings of various elements lay typically 10% from the measured ones, and within 25% four times in five, though small ones can be far off."}, "notes": ["The gradients are for atoms at rest. Vzz is the tensor's principal value of largest size. A coupling is the size of eQVzz/h, for the isotope's tabulated quadrupole moment Q (Stone, IAEA, INDC(NDS)-0833, 2021). A site's number counts its element's sites in the structure's order.", "Our tests had no ²H, and no ¹⁴N in a molecule. Where water or a CH₃, NH₃ or NH₄ group turns, a measured coupling is an average, and can be far smaller.", "The remaining notes are on the crystal's structure and ground state.", "In a crystal of molecules, the gap in r²SCAN+rVV10 was typically 35 to 45% narrower than by G₀W₀ in our tests."], "caution": "Some of these results are doubtful; see the notes after them.", "structure": {"cell": {"a": 5.818, "b": 10.959, "c": 7.608, "beta": 85.69}, "sites": [["C", "2a", -0.0176, 0, 0.1345], ["C", "2a", 0.1501, 0.0152, 0.651], ["C", "2a", 0.2125, 0.7019, 0.9132], ["C", "2a", 0.231, 0.5632, 0.9188], ["C", "2a", 0.3086, 0.1945, 0.479], ["C", "2a", 0.3598, 0.0974, 0.6145], ["C", "2a", 0.4189, 0.7652, 0.9888], ["C", "2a", 0.4323, 0.7313, 0.1803], ["C", "2a", 0.4323, 0.5212, 0.4526], ["H", "2a", -0.0014, 0.5694, 0.3], ["H", "2a", 0.1084, 0.9695, 0.5301], ["H", "2a", 0.0528, 0.7309, 0.9861], ["H", "2a", 0.0917, 0.8521, 0.2431], ["H", "2a", 0.1576, 0.2483, 0.5239], ["H", "2a", 0.1833, 0.9454, 0.7486], ["H", "2a", 0.2017, 0.7313, 0.7765], ["H", "2a", 0.2754, 0.1495, 0.3554], ["H", "2a", 0.2529, 0.5327, 0.054], ["H", "2a", 0.2996, 0.124, 0.8923], ["H", "2a", 0.382, 0.5302, 0.8392], ["H", "2a", 0.2854, 0.5792, 0.4923], ["H", "2a", 0.4553, 0.2557, 0.4558], ["H", "2a", 0.397, 0.8642, 0.9828], ["H", "2a", 0.4217, 0.2403, 0.0877], ["H", "2a", 0.382, 0.4582, 0.3508], ["H", "2a", 0.5237, -0.0333, 0.4346], ["O", "2a", 0.0588, 0.3965, 0.7822], ["O", "2a", 0.1774, 0.0401, 0.0991], ["O", "2a", 0.287, 0.7707, 0.2963], ["N", "2a", 0.4009, 0.1538, 0.7858]], "relaxed_in": "r²SCAN+rVV10", "starting_structure": "a measured one from the Crystallography Open Database"}, "values": {"sites": {"C1": {"Vzz_1e21_V_per_m2": 4.06, "asymmetry": 0.74}, "C2": {"Vzz_1e21_V_per_m2": 0.62, "asymmetry": 0.28}, "C3": {"Vzz_1e21_V_per_m2": -0.98, "asymmetry": 0.83}, "C4": {"Vzz_1e21_V_per_m2": -0.8, "asymmetry": 0.76}, "C5": {"Vzz_1e21_V_per_m2": 0.87, "asymmetry": 0.14}, "C6": {"Vzz_1e21_V_per_m2": 3.11, "asymmetry": 0.02}, "C7": {"Vzz_1e21_V_per_m2": -0.96, "asymmetry": 0.68}, "C8": {"Vzz_1e21_V_per_m2": 3.68, "asymmetry": 0.44}, "C9": {"Vzz_1e21_V_per_m2": 0.68, "asymmetry": 0.57}, "H1": {"Vzz_1e21_V_per_m2": 2.78, "asymmetry": 0.02, "isotope": "2H", "quadrupole_coupling_size_MHz": 0.192, "highest_NQR_line_MHz": 0.145}, "H2": {"Vzz_1e21_V_per_m2": 2.8, "asymmetry": 0.03, "isotope": "2H", "quadrupole_coupling_size_MHz": 0.194, "highest_NQR_line_MHz": 0.147}, "H3": {"Vzz_1e21_V_per_m2": 2.72, "asymmetry": 0.02, "isotope": "2H", "quadrupole_coupling_size_MHz": 0.188, "highest_NQR_line_MHz": 0.142}, "H4": {"Vzz_1e21_V_per_m2": 1.79, "asymmetry": 0.12, "isotope": "2H", "quadrupole_coupling_size_MHz": 0.123, "highest_NQR_line_MHz": 0.096}, "H5": {"Vzz_1e21_V_per_m2": 2.8, "asymmetry": 0.04, "isotope": "2H", "quadrupole_coupling_size_MHz": 0.194, "highest_NQR_line_MHz": 0.147}, "H6": {"Vzz_1e21_V_per_m2": 2.8, "asymmetry": 0.03, "isotope": "2H", "quadrupole_coupling_size_MHz": 0.194, "highest_NQR_line_MHz": 0.147}, "H7": {"Vzz_1e21_V_per_m2": 2.72, "asymmetry": 0.04, "isotope": "2H", "quadrupole_coupling_size_MHz": 0.188, "highest_NQR_line_MHz": 0.143}, "H8": {"Vzz_1e21_V_per_m2": 2.74, "asymmetry": 0.03, "isotope": "2H", "quadrupole_coupling_size_MHz": 0.189, "highest_NQR_line_MHz": 0.143}, "H9": {"Vzz_1e21_V_per_m2": 2.69, "asymmetry": 0.03, "isotope": "2H", "quadrupole_coupling_size_MHz": 0.186, "highest_NQR_line_MHz": 0.141}, "H10": {"Vzz_1e21_V_per_m2": 3.11, "asymmetry": 0.22, "isotope": "2H", "quadrupole_coupling_size_MHz": 0.215, "highest_NQR_line_MHz": 0.173}, "H11": {"Vzz_1e21_V_per_m2": 2.73, "asymmetry": 0.04, "isotope": "2H", "quadrupole_coupling_size_MHz": 0.189, "highest_NQR_line_MHz": 0.143}, "H12": {"Vzz_1e21_V_per_m2": 2.82, "asymmetry": 0.02, "isotope": "2H", "quadrupole_coupling_size_MHz": 0.195, "highest_NQR_line_MHz": 0.147}, "H13": {"Vzz_1e21_V_per_m2": 2.82, "asymmetry": 0.02, "isotope": "2H", "quadrupole_coupling_size_MHz": 0.195, "highest_NQR_line_MHz": 0.147}, "H14": {"Vzz_1e21_V_per_m2": 2.69, "asymmetry": 0.02, "isotope": "2H", "quadrupole_coupling_size_MHz": 0.186, "highest_NQR_line_MHz": 0.14}, "H15": {"Vzz_1e21_V_per_m2": 2.71, "asymmetry": 0.04, "isotope": "2H", "quadrupole_coupling_size_MHz": 0.187, "highest_NQR_line_MHz": 0.142}, "H16": {"Vzz_1e21_V_per_m2": 2.81, "asymmetry": 0.02, "isotope": "2H", "quadrupole_coupling_size_MHz": 0.194, "highest_NQR_line_MHz": 0.147}, "H17": {"Vzz_1e21_V_per_m2": 2.78, "asymmetry": 0.02, "isotope": "2H", "quadrupole_coupling_size_MHz": 0.192, "highest_NQR_line_MHz": 0.145}, "O1": {"Vzz_1e21_V_per_m2": 11.9, "asymmetry": 0.04, "isotope": "17O", "quadrupole_coupling_size_MHz": 7.39, "highest_NQR_line_MHz": 2.22}, "O2": {"Vzz_1e21_V_per_m2": -14.2, "asymmetry": 0.19, "isotope": "17O", "quadrupole_coupling_size_MHz": 8.77, "highest_NQR_line_MHz": 2.61}, "O3": {"Vzz_1e21_V_per_m2": -12.6, "asymmetry": 0.66, "isotope": "17O", "quadrupole_coupling_size_MHz": 7.8, "highest_NQR_line_MHz": 2.18}, "N": {"Vzz_1e21_V_per_m2": -6.42, "asymmetry": 0.31, "Vzz_axis": "at 89° to the line to its nearest atom, an H", "isotope": "14N", "quadrupole_coupling_size_MHz": 3.17, "highest_NQR_line_MHz": 2.63}}}, "ground_state": {"method": "r²SCAN+rVV10", "program": "dft", "energy_above_hull_meV_per_atom": 79, "magnetic_order": "none"}, "notes_on_the_results": {"notes": ["By Löwdin's projections, N's p orbital along the axis of Vzz holds 1.57 electrons, and the two across it 1.24 each on average. These counts move charge from anions to cations, so they compare only between sites with like neighbours, and to about 0.03 electron. In our tests such counts followed large changes of a gradient, but not always those of about 10%.", "Where the asymmetry is near 1, Vzz's sign and axis say little.", "The remaining notes are on the crystal's structure and ground state.", "Its volume ends 8% smaller than in the measured structure from which it began. The calculation leaves out thermal and zero-point expansion."]}, "run_times": {"this_property": ["r²SCAN+rVV10 single point with electric field gradients (60 atoms, 84 k-points): 28 s on 16 vCPUs (Intel Xeon).", "r²SCAN+rVV10 single point (60 atoms, 84 k-points): 42 s on 16 vCPUs (Intel Xeon).", "Together these used 19 vCPU-minutes."]}}